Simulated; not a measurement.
{"formula": "MgTi2O5", "space_group": "Cmcm", "property": "the elastic constants, and the bulk, shear and Young's moduli", "method": {"name": "small strains, starting from the crystal as relaxed in vdW-DF3-opt2", "program": "VASP 6.6.1", "run_in": "vdW-DF3-opt2", "as_run": ["VASP strained the relaxed crystal, in vdW-DF3-opt2."], "in_general": "The cell is strained slightly along each independent direction, its atoms are relaxed, and the elastic constants are read from the stresses, in the ground state's own method and magnetic order. The moduli are Hill's means for a dense polycrystal at 0 K. They say how a perfect crystal gives at first, and nothing of when it yields or breaks. Our DFT code, VASP or ABINIT gives the forces and stresses, and our own scripts fit the constants to them. Outside our DFT code they also relax the atoms, and they correct VASP's stress for its cutoff.", "caveats": ["Real samples have Mg and Ti partly exchanged. This is the fully ordered structure."]}, "notes": ["VASP strained the relaxed crystal, in vdW-DF3-opt2."], "values": {"bulk_modulus_in_GPa": 169, "shear_modulus_in_GPa": 74, "Young's_modulus_in_GPa": 193}, "structure": {"cell": {"a": 3.733, "b": 9.743, "c": 10.037}, "sites": [["Mg", "4c", 0, 0.1963, 0.25], ["Ti", "8f", 0, 0.1327, 0.567], ["O", "4c", 0, 0.7834, 0.25], ["O", "8f", 0, 0.0465, 0.1132], ["O", "8f", 0, 0.314, 0.0618]], "relaxed_in": "vdW-DF3-opt2", "starting_structure": "a calculated one from the Materials Project"}, "notes_on_the_results": {"notes": ["Elastic constants in GPa (atoms relaxed under strains of about 1%, x along a and y in the plane of a and b): C₁₁ = 316, C₁₂ = 152, C₁₃ = 107, C₂₂ = 277, C₂₃ = 90.1, C₃₃ = 253, C₄₄ = 77.6, C₅₅ = 82.5, C₆₆ = 51.5.", "A polycrystal, by Hill's mean: bulk modulus 169 GPa, shear modulus 73.8 GPa, Young's modulus 193 GPa, Poisson's ratio 0.31."]}, "run_times": {"this_calculation": ["The learned potential PET-OMat, finite-difference Hessian to precondition DFT's relaxation, 7 runs (16 atoms): 10 to 17 s each on 4 vCPUs (Intel Xeon), summing to 85 s.", "VASP, vdW-DF3-opt2 relaxation in a fixed cell for the elastic constants, 7 runs (16 atoms, 108 k-points): from 3.1 min (2 steps) to 4.5 min (3 steps) on 32 vCPUs, summing to 27 min.", "Together these used 15 vCPU-hours."]}}